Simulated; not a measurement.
{"series": "Capture at the levels of Si_Ga–v_Ga in wurtzite GaN", "what_changes": "the charge", "about": "These values are gathered from the members' own records, and the series may have further members that aren't given here. A pair of members is compared in the methods that have both. The methods disagree on it if two put it in opposite orders, each by more than any stated margin, and it's otherwise too close to tell if one is within that margin. Signs are counted likewise. A percentage is null where the mean size is within the margin. Agreement between methods doesn't show that they're right.", "quantities": [{"quantity": "the level above the valence band, in eV", "methods_and_checks": ["DFT, in supercells of 120 to 224 sites, with the screened hybrid HSE06, r²SCAN with 1/ε∞ of exact exchange (DD-r²SCAN), the middle-range hybrid HISS and plain r²SCAN. Each has its own band edges and its own curves, along the line between the two charges' minima. A small v is a vacancy. HSE06's levels passed their lab check, missing 55 measured ones, mostly in Si, Ge and GaN, by 0.13 eV on average (10% of the gap), while HISS's and r²SCAN's failed it. HSE06's differences within a host missed by 0.14 eV, nearly their own mean size, its only three in oxides were about 0.4 eV too shallow, and no gate oxide or silicon nitride was checked."], "members": [{"member": "(+1/0)", "note": "Its own record has further notes.", "HSE06": 0.95, "DD-r²SCAN": 1.26, "HISS": 1.43, "r²SCAN": 0.38}, {"member": "(0/-1)", "note": "Its own record has further notes.", "HSE06": 1.48, "DD-r²SCAN": 1.78, "HISS": 1.93, "r²SCAN": 1.01}, {"member": "(-1/-2)", "HSE06": 1.87, "DD-r²SCAN": 2.17, "HISS": 2.31, "r²SCAN": 1.39}], "agreement": {"margin": 0.03, "all methods": {"on_each_member's_sign": {"agree": 3, "disagree": 0}, "on_each_pair's_order": {"agree": 3, "disagree": 0}}, "DD-r²SCAN against HSE06": {"on_each_member's_sign": {"agree": 3, "disagree": 0}, "on_each_pair's_order": {"agree": 3, "disagree": 0}, "mean_difference": 0.303, "mean_absolute_difference_as_percent_of_the_mean_size": 21.2, "mean_absolute_difference_in_changes_between_members_as_percent_of_their_mean_size": 1.1}, "HISS against HSE06": {"on_each_member's_sign": {"agree": 3, "disagree": 0}, "on_each_pair's_order": {"agree": 3, "disagree": 0}, "mean_difference": 0.457, "mean_absolute_difference_as_percent_of_the_mean_size": 31.9, "mean_absolute_difference_in_changes_between_members_as_percent_of_their_mean_size": 4.3}, "r²SCAN against HSE06": {"on_each_member's_sign": {"agree": 3, "disagree": 0}, "on_each_pair's_order": {"agree": 3, "disagree": 0}, "mean_difference": -0.507, "mean_absolute_difference_as_percent_of_the_mean_size": 35.3, "mean_absolute_difference_in_changes_between_members_as_percent_of_their_mean_size": 10.9}}}, {"quantity": "the mean of the two charges' relaxation energies, in eV", "methods_and_checks": ["DFT, in supercells of 120 to 224 sites, with the screened hybrid HSE06, r²SCAN with 1/ε∞ of exact exchange (DD-r²SCAN), the middle-range hybrid HISS and plain r²SCAN. Each has its own band edges and its own curves, along the line between the two charges' minima. A small v is a vacancy. These missed their lab check: 20 in HSE06, mostly in GaN, were too large by 0.17 eV on average (53% of their mean), as an offset and not a factor, though changes within a host were good to 28%."], "members": [{"member": "(+1/0)", "note": "Its own record has further notes. In HSE06, DD-r²SCAN and HISS Si_Ga–v_Ga(0) changes its electronic state on the way to the conduction band, probably as its remaining hole hops to the carrier's atom.", "HISS": 0.72, "r²SCAN": 0.35}, {"member": "(0/-1)", "note": "Its own record has further notes.", "DD-r²SCAN": 0.62, "HISS": 0.72, "r²SCAN": 0.35}, {"member": "(-1/-2)", "HSE06": 0.61, "DD-r²SCAN": 0.65, "HISS": 0.73, "r²SCAN": 0.43}]}, {"quantity": "the classical barrier to capturing an electron, in eV, where the level is in the gap and the curves give one under 2.5", "methods_and_checks": ["DFT, in supercells of 120 to 224 sites, with the screened hybrid HSE06, r²SCAN with 1/ε∞ of exact exchange (DD-r²SCAN), the middle-range hybrid HISS and plain r²SCAN. Each has its own band edges and its own curves, along the line between the two charges' minima. A small v is a vacancy. These missed their lab check: half of 16 in HSE06 were 0.12 to 2.3 eV where the measured activation energy is under 0.09, so a high one doesn't show that the real capture is slow."], "members": [{"member": "(+1/0)", "note": "Its own record has further notes. HSE06's is 1.0 to 1.8, by whether the extension is straight or follows the carrier's eigenvalue, whose 1.0 is usually the nearer. HISS's rests on an extended curve. In HSE06 and HISS Si_Ga–v_Ga(0) changes its electronic state on the way to the conduction band, probably as its remaining hole hops to the carrier's atom."}, {"member": "(0/-1)", "note": "Its own record has further notes. HSE06's is 0.5 to 1.3, by where the extension begins. DD-r²SCAN's, HISS's and r²SCAN's rest on an extended curve. In HSE06 the range of the electron's barrier includes an extension from a point at which two orbitals seem to mix, which tends to be too high."}, {"member": "(-1/-2)", "r²SCAN": 0.08}]}, {"quantity": "the classical barrier to capturing a hole, in eV, where the level is in the gap and the curves give one under 2.5", "methods_and_checks": ["DFT, in supercells of 120 to 224 sites, with the screened hybrid HSE06, r²SCAN with 1/ε∞ of exact exchange (DD-r²SCAN), the middle-range hybrid HISS and plain r²SCAN. Each has its own band edges and its own curves, along the line between the two charges' minima. A small v is a vacancy. These missed their lab check: half of 16 in HSE06 were 0.12 to 2.3 eV where the measured activation energy is under 0.09, so a high one doesn't show that the real capture is slow."], "members": [{"member": "(+1/0)", "note": "Its own record has further notes. HSE06's and r²SCAN's rest on an extended curve.", "HSE06": 0.05, "r²SCAN": 0.0}, {"member": "(0/-1)", "note": "Its own record has further notes. HSE06's is not found, as the level stops moving. HISS's rests on an extended curve. In HSE06 the carrier moves to other atoms on the way to the valence band, and the curves follow it."}, {"member": "(-1/-2)", "note": "HSE06's, DD-r²SCAN's, HISS's and r²SCAN's rest on an extended curve."}]}]}